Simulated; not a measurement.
{"formula": "Hf2ZrBi", "space_group": "P4/mmm", "property": "plasma frequency and Fermi velocity", "method": {"name": "r²SCAN", "program": "The DFT code and BoltzTraP2 26.3.1", "known_error": "In our tests on 28 metals, its plasma frequencies missed the measured ones by 13% in the median and were mostly too high, most of all in the magnets Fe and FeSn, at 1.7 and 2.6 times the measured."}, "notes": ["BoltzTraP2 interpolated the bands from 495 irreducible k-points. The sums over the Fermi surface are at 300 K, without spin–orbit coupling. The plasma frequency is Drude's, unscreened. All electrons are taken to have one mean free path λ, which isn't calculated. Correlations that make electrons heavier are left out."], "values": {"plasma_frequency_eV": 3.46, "rms_fermi_velocity_1e5_m_per_s": 3.31, "resistivity_times_mean_free_path_1e-16_ohm_m2": 14.4, "lowest_plasma_frequency_eV": 3.34, "highest_plasma_frequency_eV": 3.69, "resistivity_times_mean_free_path_along_best_axis_1e-16_ohm_m2": 13.9, "resistivity_times_mean_free_path_along_worst_axis_1e-16_ohm_m2": 14.7}, "structure": {"cell": {"a": 3.747, "c": 6.512}, "sites": [["Hf", "2g", 0, 0, 0.25], ["Zr", "1c", 0.5, 0.5, 0], ["Bi", "1d", 0.5, 0.5, 0.5]], "relaxed_in": "r²SCAN", "starting_structure": "a calculated one from the Alexandria database"}, "ground_state": {"method": "r²SCAN", "program": "dft", "energy_above_hull_meV_per_atom": 96, "magnetic_order": "none"}, "notes_on_the_results": {"notes": ["The plasma frequency is 3.34 eV in the ab plane and 3.69 along c, with a root mean square of 3.46. On their own k-mesh, these sums have 0.96 states per eV and atom at the Fermi level.", "The resistivity times λ is 14.7 × 10⁻¹⁶ Ω m² in the ab plane and 13.9 along c, with a harmonic mean of 14.4.", "The remaining notes are on the crystal's structure and ground state.", "The crystal lies 96 meV per atom above another structure of this formula, one built by analogy with a form of ZrTi₂Bi, in space group Cmcm."]}, "run_times": {"this_property": ["r²SCAN single point with band energies, 5 runs (4 atoms, 486 k-points): from 17 s (bands at 90 k-points) to 42 s (bands at 320 k-points) on 4 vCPUs (Intel Xeon), summing to 2.5 min.", "BoltzTraP2, band interpolation and Boltzmann transport, 3 runs (4 atoms, 5 bands): from 3 s (90 irreducible k-points) to 5 s (495 irreducible k-points) on 4 vCPUs (Intel Xeon), summing to 12 s.", "Together these used 11 vCPU-minutes."]}}